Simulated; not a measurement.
{"formula": "IrP2", "space_group": "P2_1/c", "property": "relaxed structure and formation energy", "method": {"name": "r²SCAN", "program": "dft", "known_error": "On compounds other than oxides and halides in our tests, it missed measured formation enthalpies by 0.06 eV per atom and volumes by 1.6% on average. Its competing phases and elements may have used any of our builds. Put on one zero, their energies agreed within 0.13 meV per atom in nine of ten, but about one magnetic run in fifty ended in another state."}, "notes": ["A learned potential took the relaxation's first steps, and DFT finished it. No distortion of lower symmetry was looked for, except any that an order of spins or orbitals brings, so the crystal may be unstable against one.", "The values with spin–orbit coupling rest on a further run, with no atom moved. All the others leave it out.", "The hull is built from a list of measured and predicted phases of these elements, in the same method. Most of those were relaxed by a learned potential and then loosely by DFT, which in a few left the potential's cell as it was.", "In our tests the cohesive energies of 22 transition metals missed by 0.4 eV per atom on average, and a compound carries its elements' errors in proportion.", "A label such as P1 counts that element's sites, in the structure's order.", "The formation energy is relative to fcc Ir and black P (measured enthalpies usually start from red P or else from white P, which lies higher).", "Our list of phases has no other structure of this formula, so none was compared."], "structure": {"cell": {"a": 5.771, "b": 5.806, "c": 5.87, "beta": 111.32}, "sites": [["Ir", "4e", 0.2278, 0.0011, 0.2085], ["P", "4e", 0.1654, 0.1235, 0.8119], ["P", "4e", 0.3422, 0.6183, 0.1298]], "relaxed_in": "r²SCAN", "before_relaxation": {"source": "a calculated one from the Materials Project", "space_group": "P2_1/c", "cell": {"a": 5.772, "b": 5.807, "c": 5.872, "beta": 111.25}, "sites": [["Ir", "4e", 0.2281, 0.0012, 0.2084], ["P", "4e", 0.1657, 0.1228, 0.8115], ["P", "4e", 0.342, 0.6181, 0.1297]]}}, "values": {"formation_energy_eV_per_atom": -0.829, "energy_above_hull_meV_per_atom": 0, "cohesive_energy_eV_per_atom": 5.46, "band_gap_eV": 0.74, "gap_is_direct": false, "least_direct_gap_eV": 1.65, "density_g_per_cm3": 9.22, "volume_Å3_per_atom": 15.27, "magnetic_order": "none", "formation_energy_with_spin_orbit_eV_per_atom": -0.82, "band_gap_with_spin_orbit_eV": 0.74, "least_direct_gap_with_spin_orbit_eV": 1.63, "dimensions_of_bonding": 3, "is_polar": false, "nearest_neighbours_Å": {"P–P": 2.22, "Ir–P": 2.33}, "neighbours": {"Ir": "6 P at 2.33 to 2.42 Å and 1 Ir at 2.87 Å [IrP₆ octahedron, angles 80 to 104°]", "P1": "1 P at 2.22 Å and 3 Ir (2 at 2.33 and 1 at 2.34 Å)", "P2": "1 P at 2.22 Å and 3 Ir (2 at 2.41 and 1 at 2.42 Å)"}, "lowest_mixture_of_other_formulas": [{"formula": "IrP3", "space_group": "Im-3", "share_of_atoms": 0.8, "formation_energy_eV_per_atom": -0.746, "structure_is_from": "the Materials Project"}, {"formula": "Ir2P", "space_group": "Fm-3m", "share_of_atoms": 0.2, "formation_energy_eV_per_atom": -0.475, "structure_is_from": "the Materials Project"}], "energy_above_that_mixture_meV_per_atom": -137}, "measured": ["Measured: density 9.32 g/cm³ (300 K).", "Measured: density 9.325 g/cm³ (x-ray).", "Measured: optical gap 1.0 eV (arsenopyrite, powder, 295 K, approximate, diffuse reflectance).", "Measured: optical gap 1.1 eV (arsenopyrite, single crystal, 295 K, contains 0.24 wt% Sn and 0.006 wt% Cu, optical absorption)."], "notes_on_the_results": {"notes": ["Through its 6 P, Ir shares edges with 2 Ir, and corners with 8 Ir (Ir–P–Ir 118 to 124°).", "The relaxed crystal is itself among the listed phases, one from the Materials Project, and the Materials Project or the COD lists a sample in its space group.", "No moments survive from a start with parallel spins.", "The band gap is indirect, from a point near k = (0.45, 0.49, −0.52) to Γ. The least direct gap lies at a point near k = (0.11, 0.42, −0.44). Here k is in the reciprocal axes of the conventional cell.", "At its size, the gap in r²SCAN is typically 20 to 40% too narrow, by our tests, and can be under half the real one."]}, "run_times": {"relaxation_and_ground_state": ["r²SCAN single point, 4 runs (12 atoms): from 7 s (72 k-points) to 16 s (240 k-points) on 4 vCPUs (AMD EPYC), summing to 50 s.", "r²SCAN relaxation (12 atoms, 96 k-points, 7 steps): 7 s on 16 vCPUs (AMD EPYC).", "r²SCAN single point with band energies, 2 runs (12 atoms, 128 k-points): 6 s (bands at 63 k-points) and 8 s (bands at 200 k-points) on 16 vCPUs (AMD EPYC).", "r²SCAN single point with band energies, 2 runs (12 atoms, 128 k-points): 9 s (bands at 40 k-points) and 9 s (bands at 10 k-points) on 4 vCPUs (AMD EPYC).", "r²SCAN+SOC single point with band energies (12 atoms, 72 k-points, bands at 14 k-points): 10 s on 16 vCPUs (AMD EPYC).", "Together these used 13 vCPU-minutes."]}}